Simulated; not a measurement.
{"fragment": "BHOH", "formula": "BH2O", "face": "Mo(110)", "about": "Part of a network of reactions for the thermal atomic layer deposition of Mo on itself. The slab was cut from the crystal at rev-vdW-DF2's lattice (a = 3.149 Å), and is 6.7 Å thick, with its lowest 50% of atoms held. In rev-vdW-DF2's tests of this slab with Cl, CO and an adatom, a finer k-mesh than the energies' moved an energy of adsorption by up to 0.03 eV (1.5%), a wider cell (where the site was the same) by 0.02 eV (0.8%), and more held layers by 0.02 eV (0.9%), where the percentages are of those energies' mean size. ", "method": "Plane-wave PAW DFT. rev-vdW-DF2 made the structures and vibrations, from starts that learned potentials proposed, and r²SCAN+rVV10, optB88-vdW and RPBE are single points on those structures. optB88-vdW is close kin to rev-vdW-DF2, so their agreement shows little, and RPBE has no dispersion, so it binds large fragments too weakly. A star marks what is adsorbed. Each fragment is alone in its cell on a clean face, where a film that grows is crowded and rough. Energies are electronic, with no zero-point energy unless they say so. The slab is Mo64, with its lowest 32 atoms held, in a cell of 1.12 nm² by 22.5 Å, with a dipole correction. Its k-mesh is 2×2 shifted for structures and 3×3 for energies, which are extrapolated from a Gaussian smearing of 0.2 eV. Each energy had a search for lower electronic states. rev-vdW-DF2's also tested for a magnet, and the other methods have spin only where it found one. Free molecules and solids were relaxed in rev-vdW-DF2 too, in cells and meshes of their own, and each method has one cutoff for them and the slab. Atoms count as bonded within 1.22 times the sum of their covalent radii plus 0.1 Å, and hollows of different stacking aren't told apart. Wavenumbers are with the slab held still, so by the reduced mass the stretch of a bond to one of its atoms is too low, by up to about half where that atom is much the lighter.", "search": "The learned potential PET-MAD relaxed 40 starts, which were made by docking it at random sites. It then tried 16 changes to the lowest. Another learned potential relaxed 96 more starts. DFT relaxed 5 of the proposed structures.", "known_errors": ["Against 9 binding energies of H, O and small molecules on Ru, Rh and Ir, derived from measurements, the mean absolute error was 0.33 eV (29% of the mean size) in rev-vdW-DF2, 0.49 (43%) in r²SCAN+rVV10, 0.33 (29%) in optB88-vdW and 0.29 (25%) in RPBE. In rev-vdW-DF2, all of them were too strong. RPBE's error is mostly that of NH₃ and two alkanes, which it binds too weakly or not at all. In rev-vdW-DF2, 7 differences between them of over 0.2 eV (0.61 on average) were 25% off, and 100% had the right sign. So rev-vdW-DF2 missed our pass mark (0.2 eV and 25%, with differences under 50% off and 85% right in sign). Trends between faces are barely tested. No measured case had a halogen, a precursor or a large ligand, or was on Mo or a compound.", "A random 75 early fragments were searched again, about three times as hard and from another seed. In rev-vdW-DF2 that found a state over 0.1 eV lower (3% of a mean formation energy) in 6 of them, by at most 0.8 eV. The larger ones among them had had about 50 to 65 starts on PET-MAD, where later ones have 112."], "first_starts_that_became_something_else_on_PET-MAD": {"BOH* + H*": 1}, "formation_energy_eV": {"reaction": "BH3(g) + H2O(g) → BHOH* + 1.5 H2(g)", "rev-vdW-DF2": -2.96, "r²SCAN+rVV10": -3.11, "optB88-vdW": -2.86, "RPBE": -2.38, "range": "0.73 eV, 26% of their mean size (0.25 eV without RPBE)", "signs": "agree"}, "in_rev-vdW-DF2": {"bonded": "B to 3 Mo; H to 1 Mo", "bonds_to_the_slab_Å": {"B1–Mo(s)": [2.19, 2.45, 2.52], "H2–Mo(s)": [1.84]}, "own_bonds_Å": {"B1–H2": 1.34, "B1–O3": 1.37, "O3–H4": 0.97}, "bader_charge_e": -0.5, "bader_charges_e": {"B1": 0.77, "H2": -0.48, "O3": -1.35, "H4": 0.57}, "work_function_eV": {"clean": 4.84, "with_it": 4.85}, "d_band_centre_of_the_bonded_atoms_when_clean_eV": -0.21, "largest_move_of_a_slab_atom_Å": 0.06, "wavenumbers_cm-1": "71 120 232 281 330 384 462 948 1216 1528 1664 3659", "poses_and_their_eV_above_it_on_the_structures_mesh": [["B to 3 Mo; H to 1 Mo", 0.0], ["B to 3 Mo; H to 1 Mo; O to 1 Mo", 0.05], ["B to 3 Mo; H to 1 Mo", 0.16]], "structure_Å": "B1 0.00 0.00 1.70; H2 -0.24 -1.31 1.88; O3 0.25 0.51 2.95; H4 0.33 1.48 2.97; Mo(s) 1.30 1.21 0.02; Mo(s) -0.54 -1.35 0.06; Mo(s) -1.44 1.22 0.03"}, "run_times": ["a search for a fragment's poses with the learned potential PET-MAD (68 atoms): 146 s on 16 vCPUs (AMD EPYC).", "relaxations with a learned potential, and not DFT (68 atoms): 12 s on one shared H100.", "rev-vdW-DF2 relaxation of a slab, 6 runs (64 to 68 atoms): 29 to 280 s each on 16 vCPUs (AMD EPYC).", "rev-vdW-DF2 single point on a slab, with a search for lower electronic states, 4 runs (64 to 68 atoms): 19 to 395 s each on 16 vCPUs (AMD EPYC).", "r²SCAN+rVV10 single point on a slab, with a search for lower electronic states, 2 runs (64 to 68 atoms): 123 to 201 s each on 16 vCPUs (AMD EPYC).", "optB88-vdW single point on a slab, with a search for lower electronic states, 2 runs (64 to 68 atoms): 37 to 74 s each on 16 vCPUs (AMD EPYC).", "RPBE single point on a slab, with a search for lower electronic states, 2 runs (64 to 68 atoms): 32 to 67 s each on 16 vCPUs (AMD EPYC).", "rev-vdW-DF2 force constants of an adsorbate by finite differences in the DFT code (68 atoms): 488 s on 16 vCPUs (AMD EPYC)."]}